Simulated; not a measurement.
{"formula": "AsTeSe", "space_group": "C2/m", "property": "Seebeck coefficient against doping and temperature", "of": {"carriers": "holes"}, "method": {"name": "Boltzmann equation at a constant relaxation time, on r²SCAN's bands with spin–orbit coupling and without rVV10", "program": "The DFT code and BoltzTraP2 26.3.1", "known_error": "In our tests on 18 doped crystals with gaps under 1 eV in r²SCAN, it missed 76 measured coefficients by 24 μV/K in the median, and nine in ten by under 100."}, "notes": ["BoltzTraP2 interpolated the bands from 612 k-points that symmetry leaves distinct, and misses further points near the edges by about 4 meV.", "The undoped values hang on the gap, and the coefficient above all on the assumption that electrons and holes have the same relaxation time. At 300 K they hold only for a perfect crystal, since a real one's defects can outnumber so few carriers.", "Each mass is that of one parabolic band with as many holes and the same conductivity or Seebeck coefficient. Those are of the holes alone, and count the undoped crystal's own among them.", "The values without an axis are for grains of all orientations side by side. In so low a symmetry the axes are the conductivity's principal ones, which are found anew at each doping and temperature.", "While one sign of carrier conducts, the coefficient depends on how the relaxation time changes with energy, and not on its length. The second set of values has scattering in proportion to the density of states, which in doped crystals missed measurements by more, nearly always falling short, and sometimes had the wrong sign.", "Doping only moves the Fermi level in the static crystal's bands, which is crude at 10²¹ per cm³. Phonon drag and polarons are left out, and whether the crystal can be so doped or so heated isn't calculated.", "The remaining notes are on the crystal's structure and ground state.", "The ground state's two gaps alone don't show whether spin–orbit coupling has inverted the bands.", "With spin–orbit coupling a gap in r²SCAN+rVV10 is usually too narrow, unless the bands are inverted, so it needn't be nearer the real one than the gap without."], "caution": "Some of these results are doubtful; see the notes after them.", "values": {"net_doping_per_cm3": [1e+18, 1e+19, 1e+20, 1e+21], "seebeck_coefficient_microvolt_per_K": {"300 K": [272, 144, 123, 26], "600 K": [150, 285, 190, 56], "900 K": [87, 164, 228, 83]}, "seebeck_coefficient_with_scattering_by_density_of_states_microvolt_per_K": {"300 K": [183, 40, 22, 2], "600 K": [151, 122, 46, 14], "900 K": [107, 116, 83, 29]}, "seebeck_coefficient_by_axis_microvolt_per_K": {"best conducting": {"300 K": [265, 136, 128, 25], "600 K": [244, 298, 194, 55], "900 K": [183, 236, 234, 82]}, "second": {"300 K": [285, 150, 122, 29], "600 K": [216, 302, 189, 59], "900 K": [132, 216, 232, 88]}, "third": {"300 K": [269, 157, 102, 23], "600 K": [-143, 186, 169, 49], "900 K": [-162, -108, 182, 76]}}, "conductivity_over_relaxation_time_1e18_per_ohm_m_s": {"300 K": [0.17, 1.3, 11, 81], "600 K": [0.51, 1.2, 10, 78], "900 K": [2.4, 2.7, 9.8, 73]}, "conductivity_over_relaxation_time_by_axis_1e18_per_ohm_m_s": {"best conducting": {"300 K": [0.28, 2.0, 16, 130], "600 K": [0.7, 1.9, 16, 120], "900 K": [3.1, 3.7, 15, 120]}, "second": {"300 K": [0.17, 1.4, 12, 92], "600 K": [0.5, 1.4, 12, 88], "900 K": [2.3, 2.7, 11, 83]}, "third": {"300 K": [0.055, 0.45, 3.7, 21], "600 K": [0.34, 0.47, 3.3, 20], "900 K": [1.6, 1.5, 3.1, 19]}}, "undoped_seebeck_coefficient_microvolt_per_K": {"300 K": 122, "600 K": 91, "900 K": 77}, "undoped_seebeck_coefficient_with_scattering_by_density_of_states_microvolt_per_K": {"300 K": 236, "600 K": 142, "900 K": 105}, "undoped_seebeck_coefficient_by_axis_microvolt_per_K": {"best conducting": {"300 K": 209, "600 K": 205, "900 K": 175}, "second": {"300 K": 144, "600 K": 94, "900 K": 116}, "third": {"300 K": -109, "600 K": -118, "900 K": -163}}, "undoped_conductivity_over_relaxation_time_1e18_per_ohm_m_s": {"300 K": 0.021, "600 K": 0.48, "900 K": 2.3}, "undoped_conductivity_over_relaxation_time_by_axis_1e18_per_ohm_m_s": {"best conducting": {"300 K": 0.031, "600 K": 0.63, "900 K": 3.1}, "second": {"300 K": 0.018, "600 K": 0.46, "900 K": 2.3}, "third": {"300 K": 0.013, "600 K": 0.35, "900 K": 1.6}}, "undoped_carriers_of_each_sign_per_cm3": {"300 K": 7.9e+16, "600 K": 2.6e+18, "900 K": 1.5e+19}, "fermi_level_below_the_valence_band_top_eV": {"300 K": [-0.01, 0.07, 0.2, 0.44], "600 K": [-0.05, 0.01, 0.17, 0.43], "900 K": [-0.05, -0.03, 0.12, 0.41]}, "conductivity_mass_in_electron_masses": {"300 K": [0.17, 0.22, 0.26, 0.35], "600 K": [0.24, 0.25, 0.27, 0.36], "900 K": [0.28, 0.28, 0.29, 0.39]}, "seebeck_mass_in_electron_masses": {"300 K": [0.18, 0.27, 1.0, 0.88], "600 K": [0.52, 0.59, 0.95, 0.95], "900 K": [0.83, 0.84, 0.95, 0.97]}, "highest_power_factor_over_relaxation_time_1e10_W_per_m_K2_s": {"300 K": 18, "600 K": 45, "900 K": 68}, "doping_at_that_power_factor_per_cm3": {"300 K": 2e+20, "600 K": 2e+20, "900 K": 3e+20}, "seebeck_coefficient_at_that_power_factor_microvolt_per_K": {"300 K": 97, "600 K": 138, "900 K": 153}, "with_a_coefficient_of_at_least_100_microvolt_per_K": {"highest_power_factor_over_relaxation_time_1e10_W_per_m_K2_s": {"300 K": 18}, "doping_at_that_power_factor_per_cm3": {"300 K": 2e+20}, "seebeck_coefficient_at_that_power_factor_microvolt_per_K": {"300 K": 101}}, "gap_of_these_bands_eV": 0.18}, "structure": {"cell": {"a": 11.079, "b": 3.993, "c": 7.98, "beta": 106.28}, "sites": [["As", "4i", 0.1272, 0, 0.3415], ["Te", "4i", 0.373, 0, 0.9167], ["Se", "4i", 0.3496, 0, 0.4028]], "relaxed_in": "r²SCAN+rVV10", "starting_structure": "a calculated one from the Alexandria database"}, "ground_state": {"method": "r²SCAN+rVV10", "program": "dft", "energy_above_hull_meV_per_atom": 38, "magnetic_order": "none"}, "notes_on_the_results": {"notes": ["The undoped crystal's own electrons and holes change the coefficient by 10 μV/K or more up to 10¹⁹ per cm³ at 600 K and up to 10¹⁹ at 900 K, and the second set's often at heavier doping and lower temperature too. Those values hang on the gap, and on giving electrons and holes the same relaxation time. r²SCAN usually makes a gap too narrow. HSE06 gives these bands a gap of 0.43 eV.", "The bands have a gap of 0.18 eV, against a gap of 0.35 eV without spin–orbit coupling.", "Within 0.3 eV of their top, the valence bands have maxima at the zone-boundary point k = (1, 0, −0.5) (one valley). Here k is in the reciprocal axes of the conventional cell. Valleys with a barrier of under 15 meV between them count as one.", "The highest power factor is sought among the dopings of 10¹⁷ to 10²¹ per cm³ that give the coefficient the carriers' own sign, and leave the Fermi level within 0.5 eV of the gap. At 300 K its coefficient is under 100 μV/K in size, so the carriers' own conduction of heat would leave a poor thermoelectric.", "The remaining notes are on the crystal's structure and ground state.", "In r²SCAN+rVV10, a gap as narrow as this crystal's is often half the real one, or less."]}, "run_times": {"this_property": ["r²SCAN single point, 2 runs (6 atoms): 4 s (60 k-points) and 37 s (240 k-points) on 4 vCPUs.", "r²SCAN single point with band energies, 3 runs (6 atoms, 144 k-points): from 5 s (bands at 33 k-points) to 17 s (bands at 20 k-points) on 4 vCPUs, summing to 36 s.", "r²SCAN+SOC single point with band energies, 4 runs (6 atoms, 120 k-points): from 11 s (bands at 19 k-points) to 37 s (bands at 290 k-points) on 16 vCPUs (AMD EPYC), summing to 98 s.", "BoltzTraP2, band interpolation and Boltzmann transport (6 atoms, 6 bands, 612 irreducible k-points): 29 s on 4 vCPUs (AMD EPYC).", "BoltzTraP2, band interpolation and search for valleys (6 atoms, 6 bands, 612 irreducible k-points): 25 s on 4 vCPUs (AMD EPYC).", "Together these used 35 vCPU-minutes."]}}